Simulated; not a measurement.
{"step": "AlCpCl2* → AlCpCl* + Cl*", "abbreviations": {"Cp": "cyclopentadienyl, C5H5"}, "face": "η₂-CuAl(001)", "about": "Part of a network of reactions for the thermal atomic layer deposition of CuAl on itself. The slab was cut from the crystal at rev-vdW-DF2's lattice (a = 12.064, b = 4.085, c = 6.914 Å), and is 11.3 Å thick, with its lowest 70% of atoms held and Al and Cu outermost. That cell is monoclinic, with β = 124.9°. In rev-vdW-DF2 it had the lowest surface energy of 43 endings of 6 low-index faces that aren't polar, each in its smallest cell, at chemical potentials midway between those of the film's equilibria with its two neighbouring solids. In rev-vdW-DF2's tests of this slab with Cl, CO and an adatom, a finer k-mesh than the energies' moved an energy of adsorption by up to 0.02 eV (1.6%), a wider cell (where the site was the same) by 0.01 eV (1.1%), and more held layers by 0.05 eV (3.6%), where the percentages are of those energies' mean size. The film is taken to be this form of the crystal, though it may grow in another, or be amorphous.", "method": "Plane-wave PAW DFT in our DFT code. rev-vdW-DF2 made the structures and vibrations, from starts that learned potentials proposed, and r²SCAN+rVV10, optB88-vdW and RPBE are single points on those structures. optB88-vdW is close kin to rev-vdW-DF2, so their agreement shows little, and RPBE has no dispersion, so it binds large fragments too weakly. A star marks what is adsorbed. Each fragment is alone in its cell on a clean face, where a film that grows is crowded and rough. Energies are electronic, with no zero-point energy unless they say so. The slab is Al60Cu55, with its lowest 80 atoms held, in a cell of 1.23 nm² by 30 Å, with a dipole correction. Its k-mesh is 2×2 shifted for structures and 3×3 shifted for energies, which are extrapolated from a Gaussian smearing of 0.2 eV. Each energy had a search for lower electronic states. rev-vdW-DF2's also tested for a magnet, and the other methods have spin only where it found one. Wavenumbers are with the slab held still, so by the reduced mass the stretch of a bond to one of its atoms is too low, by up to about half where that atom is much the lighter. Reactants and products are each at their lowest found, and apart, from runs that aren't among those timed here. Free molecules and solids were relaxed in rev-vdW-DF2 too, in cells and meshes of their own, and each method has one cutoff for them and the slab. Atoms count as bonded within 1.22 times the sum of their covalent radii plus 0.1 Å, and hollows of different stacking aren't told apart.", "search": "The learned potential PET-MAD began 18 scans and 40 guesses with the bonds half made, and refined the lowest, which it also tried at 24 other places. Another learned potential climbed from 32 copies of the lowest tops. DFT tried 3 of the lowest paths, and a lower one may exist. Moves between sites and conformers are taken to be faster than the step. One calculator jumped between all these structures, which is the likely cause of any warning on its trajectory's energy.", "known_errors": ["Against 15 barriers of small molecules on Ru, Rh, Ir and NiAl, derived from measurements (three are those of functionals that match molecular beams, one of them RPBE), the mean absolute error was 0.41 eV (46% of the mean size) in rev-vdW-DF2, 0.50 (55%) in r²SCAN+rVV10, 0.35 (39%) in optB88-vdW and 0.16 (18%) in RPBE. On average rev-vdW-DF2 put the 7 from the gas 0.56 eV (77%) too low, the 5 splittings on the surface 0.29 eV (31%) too low and the 3 recombinations 0.28 eV (22%) too high. In rev-vdW-DF2, 29 differences between them of over 0.2 eV (0.87 on average) were 58% off, and 86% had the right sign. So rev-vdW-DF2 missed our pass mark (0.2 eV and 25%, with differences under 50% off and 85% right in sign). RPBE met it. Trends between faces are barely tested. No measured case had a halogen, a precursor or a large ligand, or was on Mo or a silicide.", "In all 26 whole reactions that were checked against tabulated enthalpies (of metal halides, carbonyls and RuO₄), all four methods put the way from the gaseous precursor to the film too far uphill, by a mean 1.6 to 1.9 eV a molecule (47% to 57% of the mean size). Their spread doesn't show this error, and how it's shared among the steps is unknown.", "A random 162 steps were searched again on PET-MAD alone, about three times as hard and from another seed. In rev-vdW-DF2 its top was over 0.1 eV lower (about 14% of a typical barrier) in 24, and that much higher in 11. Only 10 of the lower ones were converged saddles that lead to the products, and those were at most 0.5 eV lower.", "As a test of the program alone, VASP made r²SCAN+rVV10 single points on the same structures for 1099 steps of smaller fragments without spin. Its barriers differed from our DFT code's by a mean 0.004 eV (0.6% of their mean size), and by at most 0.03."], "outcome": "The top is a saddle that was converged on DFT's forces, with a negative curvature along its mode. DFT relaxations from its two sides gave the structures before and after it. Those could stop at 0.05 eV/Å, so either may be a shelf and no true minimum.", "top_above_the_reactants_eV": {"rev-vdW-DF2": 0.31, "r²SCAN+rVV10": 0.33, "optB88-vdW": 0.31, "RPBE": 0.1, "range": "0.23 eV, 88% of their mean size (0.02 eV without RPBE)"}, "top_above_the_free_molecule_eV": {"rev-vdW-DF2": -1.96, "r²SCAN+rVV10": -1.94, "optB88-vdW": -2.09, "RPBE": -0.87, "range": "1.22 eV, 71% of their mean size (0.15 eV without RPBE)", "signs": "agree"}, "reaction_energy_eV": {"rev-vdW-DF2": 0.4, "r²SCAN+rVV10": 0.42, "optB88-vdW": 0.41, "RPBE": 0.03, "range": "0.39 eV, 124% of their mean size (0.02 eV without RPBE)", "signs": "too near zero to tell"}, "rates": {"about": "By transition-state theory, at kT/h over the highest in free energy of the top and the two sides, with no tunnelling, diffusion or count of equivalent paths. Where two fragments meet, a constant is per site, and is to be multiplied by both coverages. The adsorbate's atoms vibrate harmonically on a rigid slab, with imaginary modes and those under 50 cm⁻¹ raised to that, which understates the entropy of what is loosely bound.", "°C": [200, 300, 400], "forward": {"rev-vdW-DF2_zero_point_change_to_the_top_eV": 0.0, "rev-vdW-DF2_prefactor_over_the_top_at_300_°C_per_s": "1.6e+13", "log10_rate_constant_per_s": {"rev-vdW-DF2": [9.8, 10.5, 10.9], "r²SCAN+rVV10": [9.5, 10.3, 10.7], "optB88-vdW": [9.7, 10.5, 10.9], "RPBE": [12.1, 12.4, 12.5], "range": [2.6, 2.1, 1.8], "range_without_RPBE": [0.3, 0.2, 0.2]}}, "backward": {"rev-vdW-DF2_zero_point_change_to_the_top_eV": -0.01, "rev-vdW-DF2_prefactor_over_the_top_at_300_°C_per_s": "1.1e+12", "log10_rate_constant_per_s": {"rev-vdW-DF2": [13.0, 12.9, 12.8], "r²SCAN+rVV10": [13.0, 12.9, 12.8], "optB88-vdW": [13.0, 13.0, 12.9], "RPBE": [11.4, 11.5, 11.6], "range": [1.6, 1.5, 1.3], "range_without_RPBE": [0.0, 0.1, 0.1]}}, "from_the_gas": {"about": "Of an ideal gas that is trapped at every collision, and then either leaves or takes this step, on 15 sites a nm².", "collisions_per_site_and_s_at_10_Pa": [6300.0, 5700.0, 5300.0], "log10_chance_per_collision": {"rev-vdW-DF2": [0.0, 0.0, 0.0], "r²SCAN+rVV10": [0.0, 0.0, 0.0], "optB88-vdW": [0.0, 0.0, 0.0], "RPBE": [0.0, 0.0, 0.0], "range": [0.0, 0.0, 0.0], "range_without_RPBE": [0.0, 0.0, 0.0]}}}, "in_rev-vdW-DF2": {"apart": {"AlCpCl2*": "Al to 2 Al and 1 Cu; Cl to 1 Al (×2)", "AlCpCl*": "Al to 1 Cu; Cl to 1 Al", "Cl*": "Cl to 1 Al"}, "along_the_path": {"before": {"eV_against_the_top_on_the_structures_mesh": -0.12, "parting_Al1–Cl12_Å": 2.36, "bonded": "Al to 2 Al and 1 Cu; Cl to 1 Al (×2)"}, "top": {"eV_against_the_top_on_the_structures_mesh": 0.0, "parting_Al1–Cl12_Å": 2.93, "bonded": "Al to 1 Al and 1 Cu; Cl to 1 Al (×2)"}, "after": {"eV_against_the_top_on_the_structures_mesh": -0.01, "parting_Al1–Cl12_Å": 3.41, "bonded": "Al to 1 Cu; Cl to 1 Al (×2)"}}, "at_the_top": {"bonds_to_the_slab_Å": {"Al1–Cu(s)": [2.34], "Al1–Al(s)": [3.17], "Cl12–Al(s)": [2.24], "Cl13–Al(s)": [2.32]}, "own_bonds_Å": {"Al1–C2": 2.12, "Al1–C4": 2.35, "C2–C4": 1.43, "C4–C6": 1.41, "Al1–C8": 2.53, "C6–C8": 1.42, "Al1–C10": 2.25, "C2–C10": 1.44, "C8–C10": 1.42, "Al1–Cl13": 2.55}, "bader_charge_e": -0.73, "bader_charges_e": {"Al1": 1.74, "C2": -0.35, "C4": -0.18, "C6": -0.12, "C8": -0.13, "C10": -0.24, "Cl12": -0.85, "Cl13": -0.88}, "work_function_eV": {"clean": 4.09, "with_it": 4.14}, "d_band_centre_of_the_bonded_atoms_when_clean_eV": -3.45, "largest_move_of_a_slab_atom_Å": 0.31, "wavenumbers_cm-1": "43i 34 45 51 64 75 98 116 130 136 177 200 245 262 459 587 597 766 774 803 832 836 867 884 997 1000 1052 1055 1114 1242 1333 1351 1416 1430 3111 3123 3134 3146 3153", "structure_Å": "Al1 0.00 0.00 2.29; C2 -0.16 0.23 4.39; H3 0.65 -0.23 4.95; C4 -0.24 1.61 3.99; H5 0.55 2.34 4.12; C6 -1.49 1.82 3.39; H7 -1.84 2.75 2.95; C8 -2.20 0.59 3.39; H9 -3.19 0.43 2.96; C10 -1.40 -0.39 4.01; H11 -1.66 -1.43 4.18; Cl12 2.78 0.94 2.39; Cl13 0.71 -2.44 2.38; Al(s) 1.02 -2.06 0.11; Cu(s) 0.00 0.23 -0.04; Al(s) 2.49 0.44 0.22"}}, "notes": ["No barrier was sought between the gas and its adsorbed state.", "In rev-vdW-DF2, r²SCAN+rVV10, optB88-vdW the top lies below the reactants or the products, so the barrier is only the rise to the higher of those."], "run_times": ["a search for a fragment's poses with the learned potential PET-MAD (128 atoms): 1,035 s on 16 vCPUs (AMD EPYC).", "a search for a step's saddles with the learned potential PET-MAD (128 atoms): 1,465 s on 16 vCPUs (Intel Xeon).", "rev-vdW-DF2 search for a saddle and its ends in our DFT code, with the learned potential PET-MAD choosing the steps, 2 runs (128 atoms): 444 to 2,531 s each on 16 vCPUs (AMD EPYC).", "rev-vdW-DF2 relaxation of a slab in our DFT code (115 atoms): 109 s on 16 vCPUs (Intel Xeon).", "rev-vdW-DF2 single point on a slab in our DFT code, with a search for lower electronic states, 3 runs (115 to 128 atoms): 36 to 1,412 s each on 16 vCPUs (AMD EPYC, Intel Xeon).", "r²SCAN+rVV10 single point on a slab in our DFT code, with a search for lower electronic states, 2 runs (115 to 128 atoms): 228 to 417 s each on 16 vCPUs (AMD EPYC, Intel Xeon).", "optB88-vdW single point on a slab in our DFT code, with a search for lower electronic states, 2 runs (115 to 128 atoms): 93 to 135 s each on 16 vCPUs (AMD EPYC, Intel Xeon).", "RPBE single point on a slab in our DFT code, with a search for lower electronic states, 2 runs (115 to 128 atoms): 58 to 85 s each on 16 vCPUs (AMD EPYC).", "searches for saddles and their ends with a learned potential, and not DFT (128 atoms): 22 s on one shared H100.", "rev-vdW-DF2 force constants of an adsorbate by finite differences in our DFT code, 3 runs (128 atoms): 569 to 2,136 s each on 16 vCPUs (AMD EPYC, Intel Xeon)."]}